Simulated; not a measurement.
{"formula": "CaMgSi2O6", "space_group": "C2/c", "property": "the elastic constants, and the bulk, shear and Young's moduli", "method": {"name": "small strains, starting from the crystal as relaxed in MS2", "program": "VASP 6.6.1", "run_in": "MS2", "as_run": ["VASP strained the relaxed crystal, in MS2."], "by_quantity": ["bulk modulus: MS2, Hill's mean"], "in_general": "The cell is strained slightly along each independent direction, its atoms are relaxed, and the elastic constants are read from the stresses, in the ground state's own method and magnetic order. The moduli are Hill's means for a dense polycrystal at 0 K. They say how a perfect crystal gives at first, and nothing of when it yields or breaks. Our DFT code, VASP or ABINIT gives the forces and stresses, and our own scripts fit the constants to them. Outside our DFT code they also relax the atoms, and they correct VASP's stress for its cutoff."}, "notes": ["VASP strained the relaxed crystal, in MS2."], "structure": {"cell": {"a": 9.759, "b": 8.901, "c": 5.249, "beta": 105.98}, "sites": [["Ca", "4e", 0, 0.1986, 0.25], ["Mg", "4e", 0, 0.5916, 0.25], ["Si", "8f", 0.2142, 0.0937, 0.7703], ["O", "8f", 0.1149, 0.4126, 0.1422], ["O", "8f", 0.1386, 0.2507, 0.6807], ["O", "8f", 0.1491, 0.0176, 0.0037]], "relaxed_in": "MS2", "starting_structure": "a measured one from the Crystallography Open Database"}, "values": {"bulk_modulus_in_GPa": 115, "shear_modulus_in_GPa": 72, "Young's_modulus_in_GPa": 179}, "notes_on_the_results": {"notes": ["Elastic constants in GPa (atoms relaxed under strains of about 1%, x along a and y in the plane of a and b): C₁₁ = 212, C₁₂ = 75.3, C₁₃ = 60.1, C₂₂ = 180, C₂₃ = 63.2, C₃₃ = 274, C₄₄ = 80.8, C₅₅ = 58.1, C₆₆ = 75.3, C₁₅ = 20.2, C₂₅ = 12.0, C₃₅ = 22.2, C₄₆ = 5.5.", "A polycrystal, by Hill's mean: bulk modulus 115 GPa, shear modulus 72.0 GPa, Young's modulus 179 GPa, Poisson's ratio 0.24."]}, "run_times": {"this_calculation": ["The learned potential PET-OMat, finite-difference Hessian to precondition DFT's relaxation, 9 runs (20 atoms): 8 to 10 s each on 4 vCPUs (Intel Xeon), summing to 83 s.", "VASP, MS2 relaxation in a fixed cell for the elastic constants, 9 runs (20 atoms, 90 k-points): from 3.9 min (2 steps) to 7.5 min (4 steps) on 16 vCPUs, summing to 56 min.", "Together these used 15 vCPU-hours."]}}